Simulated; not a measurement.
{"formula": "Mg2CrF6", "space_group": "P4_2/mnm", "property": "relaxed structure and formation energy", "method": {"name": "r²SCAN+U (U = 1 eV on Cr)", "program": "dft", "known_error": "On oxides and halides with a U in our tests, it missed measured formation enthalpies by 0.03 eV per atom and volumes by 1% on average. Its competing phases and elements may have used one too. Put on one zero, their energies agreed within 0.13 meV per atom in nine of ten, but about one magnetic run in fifty ended in another state."}, "notes": ["A learned potential took the relaxation's first steps, and DFT finished it. No distortion of lower symmetry was looked for, except any that an order of spins or orbitals brings, so the crystal may be unstable against one.", "The hull is built from a list of measured and predicted phases of these elements, in the same method. Most of those were relaxed by a learned potential and then loosely by DFT, which in a few left the potential's cell as it was.", "The energies of the metals with a U, and of O₂, F₂ and Cl₂, each have a shift that is fitted to measured formation enthalpies.", "In our tests on fluorides of Cr and Co, the method favoured the metal's higher valence by about 0.2 eV per metal atom, which bears on the energy above the hull.", "A label such as F1 counts that element's sites, in the structure's order.", "The formation energy is relative to hcp Mg, Cr's fitted energy and F₂'s fitted energy.", "Our list of phases has no other structure of this formula, so none was compared.", "In our tests on five chlorides and bromides, the gap in r²SCAN with a U was up to 1.5 eV too narrow. We have tested no fluoride, whose gap may be several eV too narrow.", "r²SCAN+U can choose the wrong magnetic order, or give one to a crystal that really has none."], "caution": "Some of these results are doubtful; see the notes after them.", "structure": {"cell": {"a": 4.634, "c": 9.571}, "sites": [["Mg", "4e", 0, 0, 0.332], ["Cr", "2a", 0, 0, 0], ["F", "4f", 0.3058, 0.3058, 0], ["F", "8j", 0.2976, 0.2976, 0.3229]], "relaxed_in": "r²SCAN+U (U = 1 eV on Cr)", "before_relaxation": {"source": "a guess, made by putting other elements into a known structure and scaling its cell", "space_group": "P4_2/mnm", "cell": {"a": 4.764, "c": 9.532}, "sites": [["Mg", "4e", 0, 0, 0.3323], ["Cr", "2a", 0, 0, 0], ["F", "4f", 0.3079, 0.3079, 0], ["F", "8j", 0.2992, 0.2992, 0.3267]]}}, "values": {"formation_energy_eV_per_atom": -3.435, "energy_above_hull_meV_per_atom": 33, "band_gap_eV": 1.78, "gap_is_direct": true, "least_direct_gap_eV": 1.78, "density_g_per_cm3": 3.47, "volume_Å3_per_atom": 11.42, "magnetic_order": "ferromagnetic", "kind_of_order_is_decided_in_this_method": false, "net_moment_μB_per_formula_unit": 4.0, "dimensions_of_bonding": 3, "is_polar": false, "nearest_neighbours_Å": {"Mg–F": 1.95, "Cr–F": 2.0}, "neighbours": {"Mg": "6 F (2 at 1.95, 2 at 1.99 and 2 at 2.05 Å) [MgF₆ octahedron, angles 77 to 100°]", "Cr": "6 F (2 at 2.00 and 4 at 2.15 Å) [CrF₆ octahedron, angles 76 to 104°]", "F1": "1 Cr at 2.00 Å and 2 Mg at 2.05 Å", "F2": "2 Mg at 1.95 and 1.99 Å and 1 Cr at 2.15 Å"}, "shortest_distances_of_other_pairs_Å": {"Mg–Cr": 3.18, "Mg–Mg": 3.22}, "lowest_mixture_of_other_formulas": [{"formula": "MgF2", "space_group": "P4_2/mnm", "share_of_atoms": 0.667, "formation_energy_eV_per_atom": -3.849, "structure_is_from": "the Materials Project"}, {"formula": "CrF3", "space_group": "R-3c", "share_of_atoms": 0.296, "formation_energy_eV_per_atom": -3.044, "structure_is_from": "the Materials Project"}, {"formula": "Cr", "share_of_atoms": 0.037}], "energy_above_that_mixture_meV_per_atom": 33}, "notes_on_the_results": {"notes": ["The lowest orders that were compared lie within 1 meV per magnetic atom of each other, so in this method the crystal would order only below about 10 K, if at all, unless other pairs of spins couple more strongly.", "Through its 6 F, Mg shares edges with 1 Mg and 1 Cr, and corners with 4 Mg (Mg–F–Mg 134°) and 4 Cr. Through its 6 F, Cr shares edges with 2 Mg, and corners with 8 Mg.", "The lowest calculated mixture of competing phases rests on the fitted energy of Cr, with which that metal's compounds are usually off by 0.1 eV for each of its atoms, and seldom by over 0.3. Alloys and other metal-rich compounds of Cr are left out in r²SCAN+U, and one of them might lower the mixture.", "The magnetic order is undecided, since the lowest states are too close to rank with confidence.", "The gap depends on the order: in r²SCAN+U and on the same k-points, another state, with opposed spins and no net moment, has a gap that is 0.13 eV wider.", "Occupations of the d shells' natural orbitals, out of 1 for each spin, with U = 1 eV on Cr: Cr, majority 0.99 × 2, 0.98 × 2, 0.15 and minority 0.11, 0.08, 0.04 × 2, 0.03.", "The electrons with a U may settle in several states, and this is the lowest that a search found in this cell.", "The band gap is direct, at M. Both edges of the gap belong to the majority spin."]}, "run_times": {"relaxation_and_ground_state": ["The learned potential PET-OMat, first guess at the structure, which DFT may not use (18 atoms): 12 s on 4 vCPUs (Intel Xeon).", "r²SCAN+U single point, 9 runs (spin-polarised): from 12 s (18 atoms, 75 k-points, light settings) to 30 s (36 atoms, 32 k-points, light settings) on 4 vCPUs (AMD EPYC), summing to 2.5 min.", "r²SCAN+U single point, 4 runs (spin-polarised): from 12 s (18 atoms, 192 k-points) to 31 s (36 atoms, 96 k-points) on 16 vCPUs (AMD EPYC), summing to 70 s.", "r²SCAN+U search for the lowest filling of the orbitals, 2 runs (18 atoms, spin-polarised, light settings): 8 s (18 k-points) and 8 s (16 k-points) on 4 vCPUs (AMD EPYC).", "r²SCAN+U relaxation (18 atoms, 75 k-points, spin-polarised, 6 steps): 11 s on 16 vCPUs (AMD EPYC).", "r²SCAN+U single point with band energies, 2 runs (18 atoms, 192 k-points, spin-polarised): 11 s (bands at 17 k-points) and 16 s (bands at 58 k-points) on 16 vCPUs (AMD EPYC).", "Together these used 41 vCPU-minutes."]}}